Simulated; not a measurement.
{"material": "ZrO2 with Ge on 3.12% of the cation sites, stress-free", "wanted": "its permittivity, stiffness and piezoelectric constants", "series": ["Fluorite oxides with 1 Ge on cation sites, in a cell of 32 formula units, stress-free: the host changes", "ZrO2 with 1 X on cation sites, in a cell of 32 formula units, stress-free: the element X changes", "ZrO2 with n Ge on cation sites, in a cell of 32 formula units, stress-free: the number n changes"], "method": "Plane-wave PAW DFT in our DFT code, at 0 K, in a neutral periodic cell of 32 formula units, Zr31GeO64, with a smooth cutoff centred at 570 eV (510 in HSE06). Structures were searched with the learned potential PET-MAD, and relaxed on the forces of r²SCAN+rVV10. The cations are in one fixed quasi-random arrangement. The search for the tetragonal phase leans against forms in which Hf and Zr lose their eighth bond, so such a form can lie lower. The cell's edges are relaxed and its angles held, but for the monoclinic one. Values in r²SCAN, PBEsol, LDA and HSE06 are each relaxed again in that functional, on its own lattice. Gaps are between the last filled and the first empty level on four k-points that include Γ, after a search for lower electronic states. Optical permittivities and Born charges are by perturbation theory, on k-points that our DFT code refines. The ions' harmonic response, the stiffness and the Berry phases are by finite differences on the k-point (¼, ¼, ¼), and in HSE06 on those four points.", "definitions": "Permittivities are relative and at fixed strain, stiffnesses are at fixed field, and piezoelectric constants are the proper ones. All are those of one domain, with no part from moving walls, hopping defects or a change of phase. Axes 1, 2 and 3 are x, y and z, which lie along or near each cell's a, b and c. In the polar phase a is the long axis, and c points along the polarisation as counted from the fluorite structure. The tetragonal phase has a cell like the fluorite's, and its fourfold axis is that of its largest shift, which is usually a. d33f is along c, with the plane across it clamped. A mean is a third of the trace. The effective polar frequency is that at which one vibration with all the Born charges' strength would give the ions' part of the permittivity. The shifts are means along axis 3, for a field or a strain along it, and linearity is tested only there. Coordinations are Hoppe's effective ones.", "known_errors": ["Mean errors of r²SCAN+rVV10 against measurements at room temperature, with marks that were set beforehand: monoclinic and polar fluorites' static permittivity, 17% on 4 values (mark 25%); bulk yttria-stabilised zirconia's static permittivity, 21% on 4 values (mark 20%) and 44% on 1 change with doping, which misses; doped tetragonal and cubic films' static permittivity, 41% on 6 values (mark 25%), which misses; yttria-stabilised zirconia's optical permittivity, 9% on 1 value (mark 10%).", "For HfO2 and its alloys alone, the sizes were off by these amounts: static permittivity −31 to +145% (8 values).", "For ZrO2 and its alloys alone, the sizes were off by these amounts: static permittivity −11 to +27% (6 values); optical permittivity +9% (1 value).", "Laboratories differ by up to about half on these permittivities. Stiffnesses, piezoelectric constants, strained films and uncompensated vacancies weren't checked against measurements.", "Against denser k-meshes, in one or two doped cells, the semilocal permittivities, stiffnesses and e33 moved by 0.2% at most, and the shears' e by under 2%, but the one k-point splits tetragonal HfO2's two equal principal values by up to 6%.", "In 16 polar cells VASP, along our DFT code's patterns of shifts, differed on average by 2.9% in the ions' part of ε33, 3.7% in e33 and 0.6% in C33.", "In 3 doped hafnias, the standard deviation between two or three quasi-random arrangements was 0 to 2% in the monoclinic phase's mean static permittivity, 1 to 5% in the polar one's, 18 to 39% in the tetragonal one's and 7 to 43% in e33.", "In 5 doped zirconias, the standard deviation between two or three quasi-random arrangements was 0 to 1% in the monoclinic phase's mean static permittivity, 1 to 10% in the polar one's, 2 to 7% in the tetragonal one's and 3 to 32% in e33."], "phases": {"polar orthorhombic (Pca2₁)": {"mean_static_permittivity": {"r²SCAN+rVV10": 25.4, "r²SCAN": 26.4, "PBEsol": 26.7, "LDA": 24.8, "HSE06": 25.4}, "static_permittivity_11_22_33": {"r²SCAN+rVV10": [21.0, 27.4, 27.8], "r²SCAN": [21.5, 28.9, 28.7], "PBEsol": [22.3, 29.3, 28.5], "LDA": [21.0, 27.0, 26.5], "HSE06": [20.8, 27.8, 27.6]}, "mean_optical_permittivity": {"r²SCAN+rVV10": 5.03, "r²SCAN": 5.01, "PBEsol": 5.5, "LDA": 5.48, "HSE06": 4.66}, "e33_C_per_m2": {"r²SCAN+rVV10": -1.74, "r²SCAN": -1.58, "PBEsol": -1.63, "LDA": -1.83, "HSE06": -1.51}, "e31_C_per_m2": {"r²SCAN+rVV10": -1.95, "r²SCAN": -2.22, "PBEsol": -1.83, "LDA": -1.43, "HSE06": -2.3}, "e32_C_per_m2": {"r²SCAN+rVV10": -1.99, "r²SCAN": -1.96, "PBEsol": -1.88, "LDA": -1.82, "HSE06": -1.85}, "e15_C_per_m2": {"r²SCAN+rVV10": -0.31, "r²SCAN": -0.38, "PBEsol": -0.31, "LDA": -0.21, "HSE06": -0.41}, "e24_C_per_m2": {"r²SCAN+rVV10": 0.83, "r²SCAN": 0.87, "PBEsol": 0.86, "LDA": 0.86, "HSE06": 0.78}, "d33_pm_per_V": {"r²SCAN+rVV10": -2.6, "r²SCAN": -1.9, "PBEsol": -2.4, "LDA": -3.3, "HSE06": -1.7}, "d31_pm_per_V": {"r²SCAN+rVV10": -3.7, "r²SCAN": -5.3, "PBEsol": -3.5, "LDA": -1.5, "HSE06": -6.0}, "d32_pm_per_V": {"r²SCAN+rVV10": -3.1, "r²SCAN": -2.9, "PBEsol": -3.1, "LDA": -3.0, "HSE06": -2.4}, "d15_pm_per_V": {"r²SCAN+rVV10": -3.8, "r²SCAN": -5.2, "PBEsol": -4.0, "LDA": -2.5, "HSE06": -5.9}, "d24_pm_per_V": {"r²SCAN+rVV10": 10.0, "r²SCAN": 10.9, "PBEsol": 11.1, "LDA": 10.4, "HSE06": 9.5}, "d33f_pm_per_V": {"r²SCAN+rVV10": -4.6, "r²SCAN": -4.14, "PBEsol": -4.46, "LDA": -4.87, "HSE06": -3.83}, "C11_C22_C33_GPa": {"r²SCAN+rVV10": [346, 379, 378], "r²SCAN": [320, 377, 381], "PBEsol": [338, 367, 365], "LDA": [379, 386, 377], "HSE06": [313, 390, 395]}, "C23_C13_C12_GPa": {"r²SCAN+rVV10": [127, 103, 132], "r²SCAN": [127, 95, 120], "PBEsol": [126, 105, 132], "LDA": [133, 123, 154], "HSE06": [130, 90, 118]}, "C44_C55_C66_GPa": {"r²SCAN+rVV10": [83, 80, 116], "r²SCAN": [81, 72, 109], "PBEsol": [78, 76, 112], "LDA": [83, 86, 123], "HSE06": [83, 69, 109]}, "Hill_bulk_and_shear_moduli_GPa": {"r²SCAN+rVV10": [202, 103], "r²SCAN": [194, 99], "PBEsol": [199, 98], "LDA": [218, 105], "HSE06": [195, 100]}, "gap_eV": {"r²SCAN+rVV10": 4.33, "r²SCAN": 4.35, "PBEsol": 3.71, "LDA": 3.72, "HSE06": 5.54}, "lattice_constants_A": {"r²SCAN+rVV10": [5.281, 5.051, 5.076], "r²SCAN": [5.299, 5.062, 5.09], "PBEsol": [5.266, 5.042, 5.065], "LDA": [5.219, 5.007, 5.026], "HSE06": [5.283, 5.047, 5.076]}, "what_explains_them_in_r²SCAN+rVV10": {"volume_per_cation_site_A3": 33.85, "density_g_per_cm3": 6.016, "by_element": {"Ge": {"coordination": 5.6, "bond_A": 1.926, "bader_charge_e": 2.5, "mean_born_charge_e": 4.46, "shift_against_O_pm_per_MV_per_cm": 0.43, "shift_against_O_pm_per_percent_of_strain": -0.26}, "Zr": {"coordination": 6.6, "bond_A": 2.142, "bader_charge_e": 2.69, "mean_born_charge_e": 5.37, "shift_against_O_pm_per_MV_per_cm": 0.95, "shift_against_O_pm_per_percent_of_strain": -1.27}, "O": {"coordination": 3.3, "bond_A": 2.131, "bader_charge_e": -1.34, "mean_born_charge_e": -2.67}}, "largest_shear_stress_that_the_held_shape_leaves_GPa": 0.9, "anions'_mean_polar_shift_A": 0.265, "effective_polar_frequency_per_cm": 302, "ions'_part_of_the_permittivity_33": {"linear": 22.8, "between fields of ±1 MV/cm": 22.8}, "with_the_ions_clamped": {"e33_C_per_m2": 0.64, "C33_GPa": 428}, "ions'_part_of_e33_C_per_m2": {"linear": -2.37, "between strains of ±0.5%": -2.37}}}, "tetragonal (P4₂/nmc)": {"mean_static_permittivity": {"r²SCAN+rVV10": 42.0, "r²SCAN": 48.1, "PBEsol": 44.0, "LDA": 34.7, "HSE06": 45.1}, "static_permittivity's_principal_values": {"r²SCAN+rVV10": [19.1, 53.1, 53.8], "r²SCAN": [18.7, 62.3, 63.2], "PBEsol": [20.7, 55.2, 56.0], "LDA": [22.7, 40.5, 40.9], "HSE06": [19.1, 58.2, 58.2]}, "mean_optical_permittivity": {"r²SCAN+rVV10": 5.08, "r²SCAN": 5.05, "PBEsol": 5.56, "LDA": 5.57, "HSE06": 4.72}, "Hill_bulk_and_shear_moduli_GPa": {"r²SCAN+rVV10": [193, 74]}, "gap_eV": {"r²SCAN+rVV10": 4.58, "r²SCAN": 4.58, "PBEsol": 4.01, "LDA": 4.03, "HSE06": 5.74}, "lattice_constants_A": {"r²SCAN+rVV10": [5.195, 5.077, 5.077], "r²SCAN": [5.222, 5.087, 5.087], "PBEsol": [5.171, 5.066, 5.066], "LDA": [5.092, 5.032, 5.032], "HSE06": [5.197, 5.07, 5.07]}, "share_of_Hf_and_Zr_with_eight_bonds_of_those_that_vacancies_allow": {"r²SCAN+rVV10": 1.0, "r²SCAN": 1.0, "PBEsol": 1.0, "LDA": 1.0, "HSE06": 1.0}, "what_explains_them_in_r²SCAN+rVV10": {"volume_per_cation_site_A3": 33.48, "density_g_per_cm3": 6.083, "by_element": {"Ge": {"coordination": 4.0, "bond_A": 1.794, "bader_charge_e": 2.49, "mean_born_charge_e": 3.86, "shift_against_O_pm_per_MV_per_cm": 0.84}, "Zr": {"coordination": 6.7, "bond_A": 2.152, "bader_charge_e": 2.7, "mean_born_charge_e": 5.44, "shift_against_O_pm_per_MV_per_cm": 1.93}, "O": {"coordination": 3.2, "bond_A": 2.131, "bader_charge_e": -1.35, "mean_born_charge_e": -2.7}}, "anions'_mean_tetragonal_shift_along_a_b_c_A": [0.27, 0.05, 0.05], "effective_polar_frequency_per_cm": 226, "ions'_part_of_the_permittivity_33": {"linear": 48.2, "between fields of ±1 MV/cm": 48.2}}}, "monoclinic (P2₁/c)": {"mean_static_permittivity": {"r²SCAN+rVV10": 19.7, "r²SCAN": 20.1, "PBEsol": 20.6, "LDA": 19.5, "HSE06": 19.2}, "static_permittivity's_principal_values": {"r²SCAN+rVV10": [16.3, 20.4, 22.4], "r²SCAN": [16.9, 20.7, 22.8], "PBEsol": [17.1, 21.2, 23.4], "LDA": [16.1, 20.1, 22.2], "HSE06": [16.5, 19.7, 21.5]}, "mean_optical_permittivity": {"r²SCAN+rVV10": 4.87, "r²SCAN": 4.83, "PBEsol": 5.29, "LDA": 5.28, "HSE06": 4.5}, "Hill_bulk_and_shear_moduli_GPa": {"r²SCAN+rVV10": [178, 86]}, "gap_eV": {"r²SCAN+rVV10": 4.01, "r²SCAN": 4.08, "PBEsol": 3.44, "LDA": 3.43, "HSE06": 5.25}, "lattice_constants_A": {"r²SCAN+rVV10": [5.317, 5.126, 5.199], "r²SCAN": [5.351, 5.148, 5.194], "PBEsol": [5.311, 5.122, 5.186], "LDA": [5.254, 5.079, 5.158], "HSE06": [5.339, 5.141, 5.172]}, "what_explains_them_in_r²SCAN+rVV10": {"angles_deg": [90.0, 90.0, 99.0], "volume_per_cation_site_A3": 34.99, "density_g_per_cm3": 5.82, "by_element": {"Ge": {"coordination": 5.6, "bond_A": 1.931, "bader_charge_e": 2.51, "mean_born_charge_e": 4.5, "shift_against_O_pm_per_MV_per_cm": 0.73}, "Zr": {"coordination": 6.6, "bond_A": 2.138, "bader_charge_e": 2.68, "mean_born_charge_e": 5.29, "shift_against_O_pm_per_MV_per_cm": 0.57}, "O": {"coordination": 3.4, "bond_A": 2.131, "bader_charge_e": -1.34, "mean_born_charge_e": -2.64}}, "largest_shear_stress_that_the_held_shape_leaves_GPa": 0.8, "effective_polar_frequency_per_cm": 349, "ions'_part_of_the_permittivity_33": {"linear": 15.5, "between fields of ±1 MV/cm": 15.5}}}}, "changes": {"from": "ZrO2, stress-free", "the polar phase's mean static permittivity": {"r²SCAN+rVV10": 0.4, "r²SCAN": 0.6, "PBEsol": 0.3, "LDA": 0.3, "HSE06": 0.6, "methods_agree_on_the_sign": "yes"}, "the polar phase's e33, in C/m²": {"r²SCAN+rVV10": -0.08, "r²SCAN": -0.1, "PBEsol": -0.07, "LDA": -0.05, "HSE06": -0.1, "methods_agree_on_the_sign": "yes"}, "the polar phase's d33 with its plane clamped, in pm/V": {"r²SCAN+rVV10": -0.17, "r²SCAN": -0.24, "PBEsol": -0.17, "LDA": -0.11, "HSE06": -0.27, "methods_agree_on_the_sign": "yes"}, "the tetragonal phase's mean static permittivity": {"r²SCAN+rVV10": -6.7, "r²SCAN": -8.7, "PBEsol": -7.5, "LDA": -5.5, "HSE06": -7.2, "methods_agree_on_the_sign": "yes"}, "the monoclinic phase's mean static permittivity": {"r²SCAN+rVV10": -0.1, "r²SCAN": 0.0, "PBEsol": 0.0, "LDA": 0.0, "HSE06": 0.0, "methods_agree_on_the_sign": "too close to tell"}}, "r²SCAN+rVV10_structure_of_the_polar_phase": {"cell_A": [[10.561, 0.0, 0.0], [0.0, 10.103, 0.0], [0.0, 0.0, 10.153]], "fractional_positions": {"Ge": "0.9702 0.0040 0.9867", "Zr": "0.9843 0.9904 0.5029; 0.0123 0.7635 0.7589; 0.0205 0.7606 0.2484; 0.9853 0.4905 0.0013; 0.9874 0.4949 0.4981; 0.0144 0.2600 0.7490; 0.0151 0.2526 0.2489; 0.7607 0.9924 0.7490; 0.7713 0.9923 0.2456; 0.7366 0.7551 0.9958; 0.7350 0.7584 0.4991; 0.7654 0.4920 0.7480; 0.7677 0.4908 0.2521; 0.7346 0.2602 0.9989; 0.7358 0.2584 0.4994; 0.4881 0.9917 0.0000; 0.4855 0.9899 0.5003; 0.5121 0.7572 0.7496; 0.5184 0.7560 0.2506; 0.4841 0.4896 0.0028; 0.4841 0.4916 0.4998; 0.5141 0.2596 0.7494; 0.5169 0.2576 0.2511; 0.2644 0.9943 0.7530; 0.2692 0.9896 0.2527; 0.2379 0.7572 0.0038; 0.2324 0.7585 0.5055; 0.2634 0.4936 0.7518; 0.2637 0.4891 0.2509; 0.2347 0.2511 0.9985; 0.2342 0.2573 0.5003", "O": "0.8605 0.8628 0.8744; 0.8828 0.8553 0.6245; 0.8658 0.8536 0.3690; 0.9107 0.8766 0.1152; 0.9290 0.5952 0.8264; 0.8166 0.5901 0.5694; 0.9344 0.5902 0.3207; 0.8205 0.5953 0.0763; 0.8644 0.3572 0.8728; 0.8859 0.3582 0.6233; 0.8667 0.3546 0.3737; 0.8854 0.3546 0.1233; 0.9339 0.0909 0.8265; 0.8177 0.0922 0.5746; 0.9335 0.0904 0.3257; 0.8206 0.0899 0.0611; 0.6118 0.8923 0.8725; 0.6334 0.8934 0.6236; 0.6172 0.8939 0.3731; 0.6464 0.8882 0.1228; 0.6818 0.6593 0.8189; 0.5664 0.6595 0.5705; 0.6834 0.6564 0.3228; 0.5689 0.6570 0.0695; 0.6143 0.3942 0.8743; 0.6347 0.3934 0.6242; 0.6159 0.3921 0.3753; 0.6360 0.3939 0.1248; 0.6819 0.1601 0.8202; 0.5674 0.1589 0.5701; 0.6876 0.1588 0.3181; 0.5710 0.1571 0.0730; 0.3612 0.8590 0.8756; 0.3831 0.8571 0.6266; 0.3666 0.8528 0.3766; 0.3978 0.8577 0.1243; 0.4302 0.5919 0.8242; 0.3181 0.5918 0.5744; 0.4334 0.5881 0.3198; 0.3179 0.5887 0.0747; 0.3631 0.3565 0.8758; 0.3839 0.3572 0.6255; 0.3647 0.3557 0.3756; 0.3859 0.3529 0.1254; 0.4326 0.0928 0.8223; 0.3168 0.0898 0.5719; 0.4366 0.0903 0.3227; 0.3192 0.0884 0.0714; 0.1004 0.9024 0.8978; 0.1322 0.8946 0.6357; 0.1159 0.8930 0.3832; 0.1584 0.8705 0.1435; 0.1804 0.6652 0.8221; 0.0657 0.6600 0.5780; 0.1817 0.6524 0.3316; 0.0715 0.6503 0.0759; 0.1135 0.3954 0.8733; 0.1354 0.3938 0.6238; 0.1141 0.3893 0.3731; 0.1352 0.3810 0.1229; 0.1832 0.1630 0.8172; 0.0666 0.1583 0.5719; 0.1836 0.1571 0.3203; 0.0638 0.1365 0.0661"}}, "run_times": ["one phase's search with PET-MAD, and its r²SCAN+rVV10 relaxations in our DFT code, 3 runs (96 atoms): 170 to 213 s each on 4 vCPUs (AMD EPYC).", "one phase's search with PET-MAD, and its r²SCAN+rVV10 relaxations in our DFT code, 3 runs (96 atoms): 136 to 221 s each on 8 vCPUs (AMD EPYC).", "r²SCAN+rVV10 relaxations and responses to fields and strains, for 3 phases, in our DFT code (96 atoms): 3,772 s on 8 vCPUs (AMD EPYC).", "the phases relaxed again in r²SCAN, in our DFT code, with steps from PET-MAD (96 atoms): 212 s on 4 vCPUs (AMD EPYC).", "r²SCAN relaxations and responses to fields and strains, for 3 phases, in our DFT code (96 atoms): 2,187 s on 8 vCPUs (AMD EPYC).", "the phases relaxed again in PBEsol, in our DFT code, with steps from PET-MAD (96 atoms): 129 s on 4 vCPUs (AMD EPYC).", "PBEsol relaxations and responses to fields and strains, for 3 phases, in our DFT code (96 atoms): 1,564 s on 8 vCPUs (AMD EPYC).", "the phases relaxed again in LDA, in our DFT code, with steps from PET-MAD (96 atoms): 173 s on 4 vCPUs (AMD EPYC).", "LDA relaxations and responses to fields and strains, for 3 phases, in our DFT code (96 atoms): 1,475 s on 8 vCPUs (AMD EPYC).", "HSE06 relaxations and responses to fields and strains, for 3 phases, in our DFT code (96 atoms): 328 s on one H200."]}